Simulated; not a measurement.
{"formula": "Ag4Au3", "space_group": "C2/m", "property": "optical response and colour of a metal", "method": {"name": "r²SCAN", "program": "dft", "known_error": "In our tests on 21 metals, its reflectance near 633 nm missed the measured one by 4 percentage points in the median, but by 19 to 28 in copper, TiN and AuAl₂, and in an earlier test by 38 in VN."}, "notes": ["The spectrum is that of independent particles, without local fields or spin–orbit coupling. The free electrons' damping isn't calculated, but taken as 0.1 eV. The transitions between bands are smeared by 0.1 eV, and their lifetimes, which would smooth peaks and dips, are left out.", "A reflectance is a flat surface's at normal incidence, and the colour is that of its mirror reflection in daylight. They and ε are means over polarisations. The film is free-standing and has that mean ε, and the sunlight is AM1.5G. The sphere is far smaller than the wavelength, and a value for a range is a mean over photon energy.", "r²SCAN puts the filled d bands of Ag and Au too high, so any transitions from them begin too low, in a true metal by some tenths of an eV.", "The lowest plasmon is taken as the first energy at which ε₁ rises through zero with an ε₂ under 2, or under 5 if that zero is sharp."], "caution": "The crystal's structure or ground state is in some doubt; see the notes after the results.", "structure": {"cell": {"a": 13.934, "b": 2.83, "c": 7.072, "beta": 116.65}, "sites": [["Ag", "4i", 0.0785, 0, 0.7029], ["Ag", "4i", 0.367, 0, 0.6012], ["Au", "2a", 0, 0, 0], ["Au", "4i", 0.2231, 0, 0.1551]], "relaxed_in": "r²SCAN", "starting_structure": "a calculated one from the Alexandria database"}, "values": {"unscreened_plasma_energy_of_free_electrons_eV": 7.59, "least_unscreened_plasma_energy_over_polarisations_eV": 7.07, "polarisation_of_plasmon_and_onset": "in the direction in which the crystal conducts best", "lowest_plasmon_eV": null, "interband_onset_eV": null, "reflectance_percent": {"450 nm": 50, "550 nm": 84, "633 nm": 90, "650 nm": 91}, "permittivity_at_633_nm": {"ε1": -16, "ε2": 3.5}, "interband_ε2": {"0.5 eV": 86, "0.75 eV": 50, "1 eV": 23, "1.25 eV": 11, "1.5 eV": 6.0, "2 eV": 2.6, "3 eV": 5.0, "5 eV": 4.2}, "plasmonic_quality_−ε1/ε2_at_633_nm": 4.6, "colour_CIELAB": {"L*": 93, "a*": -4, "b*": 26, "C*": 26}, "sunlight_absorbed_by_an_opaque_piece_percent": 17, "daylight_through_a_10_nm_film_percent": 56, "width_of_hyperbolic_range_eV": 0.0, "absorption_of_a_small_sphere_in_water_um2_per_um3": {"400 to 700 nm": 37, "700 to 1350 nm": 1.1}, "mean_interband_ε2_from_800_to_2500_nm": 32}, "ground_state": {"method": "r²SCAN", "program": "dft", "energy_above_hull_meV_per_atom": 54, "magnetic_order": "none"}, "notes_on_the_results": {"notes": ["The free electrons' plasma energy is 7.59 eV (8.0 along b, 7.6 nearly perpendicular to the bc plane and 7.1 at 8° from c). The plasmon is given for light polarised in the direction in which the crystal conducts best. That polarisation's ε₁ first rises through zero at 6.87 eV, but with an ε₂ of 2.6 that is too damped to count as a plasmon. With such a loss a zero counts only if its width is under a fifth of its energy, and this one's width is more than that energy. That polarisation has no plasmon up to 24 eV.", "Up to 8 eV, the mean ε₂ of the transitions between bands has a local peak of 5.8 at 3.6 eV. For light polarised in the direction in which the crystal conducts best, the ε₂ of the transitions between bands is already over 1 at 0.3 eV, the lowest energy that is looked at, so no onset is given.", "At 633 nm, depending on the polarisation, the reflectance runs from 88 to 93%, a contrast of 4 points by the unrounded values.", "Between 0.5 and 5 eV, a small sphere of it in water absorbs with its most prominent peak at 2.60 eV, where its cross-section for each volume is 71 μm² per μm³ and ε is −3.6 + 3.6i for the polarisation that absorbs most. By 5 eV that cross-section has risen further, to 87. The sphere's plasmon needs ε₁ near −3.5 and a small ε₂.", "From 5.72 eV to 6.91 eV, ε₁ is negative for one polarisation and positive for another. But to count as hyperbolic it has to be larger in size than ε₂ in both, and no such range is 0.05 eV wide. Within that stretch it comes nearest at 6.48 eV, where ε is −0.28 + 2.9i along b and 0.31 + 3.3i at 10° from c.", "The remaining notes are on the crystal's structure and ground state.", "The crystal lies 54 meV per atom above another structure of this formula, one from Alexandria in space group Immm."]}, "run_times": {"this_property": ["r²SCAN single point with independent-particle optics (7 atoms, 450 k-points, 108 bands, k·p interpolation between the k-points): 3.1 min on 4 vCPUs (Intel Xeon)."]}}